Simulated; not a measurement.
{"formula": "BaMoO4", "space_group": "I4_1/a", "property": "the cohesive energy", "method": {"name": "diffusion Monte Carlo on cohesion, starting from the crystal as relaxed in r²SCAN", "program": "QMCPACK 4.4.0; Quantum ESPRESSO 7.5", "as_run": ["QMCPACK calculated the energy by diffusion Monte Carlo, with the nodes of LDA's orbitals, for the structure that r²SCAN relaxed, and moved no atom."], "by_quantity": ["cohesive energy: diffusion Monte Carlo"], "in_general": "Fixed-node diffusion Monte Carlo on LDA's orbitals with ccECP pseudopotentials, extrapolated from two supercells and two time steps, without vibrations or spin–orbit coupling. In our tests this set-up missed twelve simple crystals' measurements without zero-point energy (Goldzak et al., 2022) by 0.05 eV per atom on average and 0.12 at most. r²SCAN's average was 0.06. This set-up missed some compounds of Ti or later groups' metals by up to 0.8. Quantum ESPRESSO gives the crystal's orbitals and size corrections, and QMCPACK its energy. The free atoms are QMCPACK's on PySCF's orbitals, or PySCF's alone for H, Li, Be, Na and Mg. Our own scripts extrapolate the energies.", "caveats": ["In our tests, compounds of Nb, Mo, Rh, Pd, W and Pt were bound too weakly, by up to 1.5 eV for each such atom, so the cohesive energy of BaMoO₄ may be up to 0.25 eV per atom too low, beyond its error.", "The error is that of the walks' statistics and of the extrapolation from two supercells to an endless crystal, with an allowance for the fixed nodes and the pseudopotentials. That allowance, 0.06 eV per atom, mostly cancels between two forms of one formula. But a run scatters by about 0.02, or about its statistical error where that is larger, and such scatter doesn't cancel."]}, "notes": ["QMCPACK calculated the energy by diffusion Monte Carlo, with the nodes of LDA's orbitals, for the structure that r²SCAN relaxed, and moved no atom.", "The error is that of the walks' statistics and of the extrapolation from two supercells to an endless crystal, with an allowance for the fixed nodes and the pseudopotentials. That allowance, 0.06 eV per atom, mostly cancels between two forms of one formula. But a run scatters by about 0.02, or about its statistical error where that is larger, and such scatter doesn't cancel. The statistical error is a chosen aim, which longer walks would lower."], "caution": "Some of these results are doubtful; see the notes after them.", "values": {"cohesive_energy_by_diffusion_Monte_Carlo_in_eV_per_atom": 5.71, "correction_by_diffusion_Monte_Carlo_to_the_cohesive_energy_in_eV_per_atom": null}, "structure": {"origin_choice": 2, "cell": {"a": 5.615, "c": 12.761}, "sites": [["Ba", "4a", 0, 0.25, 0.125], ["Mo", "4b", 0, 0.25, 0.625], ["O", "16f", 0.1209, 0.0177, 0.7025]], "relaxed_in": "r²SCAN", "starting_structure": "a measured one from the Crystallography Open Database"}, "notes_on_the_results": {"notes": ["Cohesive energy by diffusion Monte Carlo: 5.71 ± 0.09 eV per atom, from free atoms with the same pseudopotentials, without zero-point motion.", "r²SCAN itself gives 5.93 eV per atom. The difference, −0.22, doesn't count as a correction, since this set-up may have a larger error for such a compound.", "The walks were in supercells of 12 and 36 atoms at a time step of 0.025 Ha⁻¹, and in the smaller at 0.05 too. Their cohesive energies were first corrected in LDA, by −0.020 and −0.013 eV per atom for their k-points, and by −0.572 and −0.191 for their size, after Kwee, Zhang and Krakauer (2008). The extrapolation to an endless crystal then changes the larger's by +0.020, and that to no time step by −0.058. The walks' statistics alone give an error of 0.052. In our tests, compounds of Nb, Mo, Rh, Pd, W and Pt were bound too weakly, by up to 1.5 eV for each such atom, so the cohesive energy of BaMoO₄ may be up to 0.25 eV per atom too low, beyond its error."], "on_the_method": {"uncertainty_of_the_calculation": {"cohesive energy": "0.09 eV per atom"}}}, "run_times": {"this_calculation": ["Quantum ESPRESSO, LDA ground states without and with the KZK finite-size correction (12 atoms, 4×4×4 k-mesh, 420 Ry cutoff): 8.4 min on 32 vCPUs (AMD EPYC)."]}}